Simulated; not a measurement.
{"formula": "PbTi2O6", "space_group": "C2/m", "property": "relaxed structure and formation energy", "method": {"name": "r²SCAN", "program": "dft", "known_error": "On oxides and halides in our tests, it missed measured formation enthalpies by 0.07 eV per atom and volumes by 1% on average. Its competing phases and elements may have used one too. Put on one zero, their energies agreed within 0.13 meV per atom in nine of ten, but about one magnetic run in fifty ended in another state."}, "notes": ["A learned potential took the relaxation's first steps, and DFT finished it. No distortion of lower symmetry was looked for, except any that an order of spins or orbitals brings, so the crystal may be unstable against one.", "The values with spin–orbit coupling rest on a further run, with no atom moved. All the others leave it out. In our tests on four compounds of Pb, formation energies lay 0.12 eV per atom below measured enthalpies on average without the coupling, and 0.03 below with it.", "The hull is built from a list of measured and predicted phases of these elements, in the same method. Most of those were relaxed by a learned potential and then loosely by DFT, which in a few left the potential's cell as it was.", "In our tests the cohesive energies of 22 transition metals missed by 0.4 eV per atom on average, and a compound carries its elements' errors in proportion.", "Without spin–orbit coupling, which lowers free atoms of Tl, Pb, Bi and Po, the cohesive energy is too high.", "A label such as O1 counts that element's sites, in the structure's order.", "The formation energy is relative to fcc Pb, ω-Ti (lower in r²SCAN than its usual form) and O₂ molecules.", "Our list of phases has no other structure of this formula, so none was compared.", "The gap in r²SCAN is typically 20 to 30% too narrow, by our tests."], "structure": {"cell": {"a": 9.827, "b": 3.657, "c": 6.711, "beta": 115.84}, "sites": [["Pb", "2a", 0, 0, 0], ["Ti", "4i", 0.177, 0, 0.6155], ["O", "4i", 0.0156, 0, 0.6932], ["O", "4i", 0.2899, 0, 0.4145], ["O", "4i", 0.3484, 0, 0.8946]], "relaxed_in": "r²SCAN", "before_relaxation": {"source": "a calculated one, made by putting other elements into a structure from the Materials Project or the Crystallography Open Database and relaxing it with the learned potential PET-OMat", "space_group": "C2/m", "cell": {"a": 9.941, "b": 3.698, "c": 6.823, "beta": 115.77}, "sites": [["Pb", "2a", 0, 0, 0], ["Ti", "4i", 0.1764, 0, 0.6136], ["O", "4i", 0.0157, 0, 0.6899], ["O", "4i", 0.2885, 0, 0.4122], ["O", "4i", 0.3479, 0, 0.8917]]}}, "values": {"formation_energy_eV_per_atom": -2.522, "energy_above_hull_meV_per_atom": 17, "cohesive_energy_eV_per_atom": 5.77, "band_gap_eV": 1.4, "gap_is_direct": false, "least_direct_gap_eV": 1.58, "density_g_per_cm3": 6.1, "volume_Å3_per_atom": 12.06, "magnetic_order": "none", "formation_energy_with_spin_orbit_eV_per_atom": -2.492, "band_gap_with_spin_orbit_eV": 1.42, "least_direct_gap_with_spin_orbit_eV": 1.6, "dimensions_of_bonding": 3, "is_polar": false, "nearest_neighbours_Å": {"Ti–O": 1.87, "Pb–O": 2.13}, "neighbours": {"Pb": "6 O (2 at 2.13 and 4 at 2.27 Å) [PbO₆ octahedron, angles 73 to 107°; 2 more O at 2.99 Å]", "Ti": "6 O at 1.87 to 2.11 Å [TiO₆ octahedron, uneven bonds, angles 76 to 104°]", "O1": "2 Ti at 1.87 and 2.11 Å and 1 Pb at 2.13 Å", "O2": "3 Ti (2 at 1.88 and 1 at 2.09 Å)", "O3": "1 Ti at 1.90 Å and 2 Pb at 2.27 Å"}, "shortest_distances_of_other_pairs_Å": {"Ti–Ti": 3.12, "Pb–Ti": 3.6, "Pb–Pb": 3.66}, "lowest_mixture_of_other_formulas": [{"formula": "TiO2", "space_group": "I4_1/amd", "share_of_atoms": 0.667, "formation_energy_eV_per_atom": -3.326, "structure_is_from": "the Materials Project"}, {"formula": "PbO2", "space_group": "P4_2/mnm", "share_of_atoms": 0.333, "formation_energy_eV_per_atom": -0.964, "structure_is_from": "the Materials Project"}], "energy_above_that_mixture_meV_per_atom": 17}, "notes_on_the_results": {"notes": ["Through its 6 O, Pb shares edges with 2 Pb, and corners with 8 Ti. Through its 6 O, Ti shares edges with 3 Ti, and corners with 4 Pb and 2 Ti (Ti–O–Ti 152°).", "The TiO₂ in the mixture lies 14 meV per atom below its usual form, which is in space group P4_2/mnm (COD 9001681).", "No moments survive from a start with parallel spins.", "The band gap is indirect, from a point near k = (0, 0.4, 0.5) to the zone-boundary point k = (1, 0, 0). The least direct gap lies at the zone-boundary point k = (1, 0, 0). Here k is in the reciprocal axes of the conventional cell."]}, "run_times": {"relaxation_and_ground_state": ["The learned potential PET-MAD, first guess at the structure, which DFT may not use (9 atoms): 13 s on 4 vCPUs (AMD EPYC).", "r²SCAN single point, 3 runs (9 atoms): from 5 s (60 k-points) to 8 s (400 k-points) on 4 vCPUs, summing to 20 s.", "r²SCAN relaxation (9 atoms, 100 k-points, 7 steps): 8 s on 4 vCPUs (AMD EPYC 9R45).", "r²SCAN single point with band energies, 2 runs (9 atoms, 100 k-points): 8 s (bands at 158 k-points) and 12 s (bands at 20 k-points) on 4 vCPUs (Intel Xeon).", "r²SCAN+SOC single point with band energies (9 atoms, 60 k-points, bands at 11 k-points): 10 s on 4 vCPUs (AMD EPYC 9R45).", "Together these used 4.7 vCPU-minutes."]}}